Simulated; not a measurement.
{"formula": "C24H16Cl4Hg2N6", "space_group": "P-1", "property": "refractive index and optical absorption", "method": {"name": "r²SCAN+rVV10 by independent particles, moved to HSE06's gap, without excitons, local fields, phonons or spin–orbit coupling", "program": "dft", "known_error": "In our tests on three crystals of molecules or rare-gas atoms the refractive index was 6 to 9% too high, partly because their relaxed cells are denser than the measured ones."}, "notes": ["Local fields, which are strong in a molecule or a molecular ion, would lower the index most along its bonds, and can halve the birefringence. If p, d or f levels of Hg form a band edge, spin–orbit coupling mixes them, which can brighten a weak or forbidden transition, though not one that parity forbids, and can shrink the spread between polarisations.", "The onsets rest on HSE06's gap, which is too narrow in such crystals, and leave out excitons, which lower a real edge and so take back much of that error, or reverse it. In our two tests, that gap lay 0.3 and 0.4 eV above the measured edge of absorption.", "Coordinates of k are in the reciprocal axes of the conventional cell.", "The remaining notes are on the crystal's structure and ground state.", "In a crystal of molecules, the gap in r²SCAN+rVV10 was typically 35 to 45% narrower than by G₀W₀ in our tests."], "caution": "The crystal's structure or ground state is in some doubt; see the notes after the results.", "values": {"refractive_index_at_long_wavelengths": 1.93, "electronic_permittivity": 3.71, "refractive_index_at_589_nm": 2.02, "refractive_index_at_589_nm_by_polarisation": {"at 49° from a": 1.81, "at 47° from c": 2.07, "at 43° from a": 2.16}, "birefringence_at_long_wavelengths": 0.263, "birefringence_at_589_nm": 0.354, "abbe_number": 11, "onset_of_direct_absorption_at_1_per_μm_eV": 3.13, "onset_above_band_gap_eV": 0.02, "onset_of_direct_absorption_at_10_per_μm_eV": 3.23, "direct_absorption_at_589_nm_per_μm": 0, "efficiency_of_an_ideal_solar_cell_0.5_μm_thick_by_direct_absorption_percent": 3.2}, "structure": {"cell": {"a": 6.857, "b": 9.273, "c": 10.656, "alpha": 110.76, "beta": 98.76, "gamma": 101.59}, "sites": [["Hg", "2i", -0.0049, 0.4056, 0.2852], ["C", "2i", 0.1071, 0.0505, 0.1328], ["C", "2i", 0.1493, 0.9285, 0.0247], ["C", "2i", 0.1973, 0.1044, 0.2831], ["C", "2i", 0.2078, 0.9932, 0.3421], ["C", "2i", 0.2803, 1.0494, 0.4845], ["C", "2i", 0.3261, 0.3156, 0.4945], ["C", "2i", 0.3228, 0.8572, 0.0377], ["C", "2i", 0.3454, 0.2138, 0.5617], ["C", "2i", 0.3429, 0.1361, 0.8504], ["C", "2i", 0.4652, 0.6538, 0.9351], ["C", "2i", 0.3583, 0.2803, 0.9572], ["C", "2i", 0.4981, 0.9354, 0.1464], ["N", "2i", 0.0368, 0.8815, 0.8965], ["N", "2i", 0.2497, 0.2627, 0.3584], ["N", "2i", 0.31, 0.7194, 0.9329], ["H", "2i", 0.1604, 0.8654, 0.2788], ["H", "2i", 0.286, 0.9644, 0.5325], ["H", "2i", 0.2074, 0.0767, 0.7652], ["H", "2i", 0.3704, 0.4448, 0.5514], ["H", "2i", 0.2377, 0.3405, 0.9602], ["H", "2i", 0.4121, 0.2637, 0.672], ["H", "2i", 0.4494, 0.5436, 0.8472], ["H", "2i", 0.5156, 0.052, 0.2259], ["Cl", "2i", 0.207, 0.6904, 0.5791], ["Cl", "2i", 0.17, 0.5734, 0.189]], "relaxed_in": "r²SCAN+rVV10", "starting_structure": "a measured one from the Crystallography Open Database"}, "ground_state": {"method": "r²SCAN+rVV10", "program": "dft", "energy_above_hull_meV_per_atom": 281, "magnetic_order": "none"}, "notes_on_the_results": {"notes": ["Every transition is moved up by 0.73 eV, which makes the least direct gap 3.11 eV, as in HSE06. That is also its band gap.", "The transition across r²SCAN+rVV10's least direct gap, at the zone-boundary point k = (0.5, 0, 0), is weak: its Kane energy 2|p|²/m is 0.24 eV, as a mean over polarisations. The first transition at that point whose mean Kane energy is 1 eV or more lies 0.12 eV higher.", "Some polarisation reaches 1 per μm at 3.11 eV, and at 3.70 eV all of them do, a spread of 0.58 eV. The first polarisation lies at 38° from b and the last at 35° from b, 71° apart.", "Up to 10 eV, the mean ε₂, smoothed by 0.1 eV, has peaks of 2.7 at 3.5 eV and 5.2 at 6.7 eV.", "Sunlight (AM1.5G) offers 1.3 mA/cm² above the band gap of 3.11 eV, of which a film 500 nm thick on a mirror, with no reflection at its front, absorbs 1.2. With only the radiative loss of a perfect absorber with that gap, a film's efficiency would be 3.2%.", "The remaining notes are on the crystal's structure and ground state.", "The crystal's relaxation moved far from the starting structure.", "Its volume ends 6% smaller than in the measured structure from which it began. The calculation leaves out thermal and zero-point expansion."]}, "run_times": {"this_property": ["HSE06 single point with band energies (52 atoms, 18 k-points, bands at 6 k-points): 46 s on 32 vCPUs (Intel Xeon).", "r²SCAN+rVV10 single point with independent-particle optics (52 atoms, 36 k-points, 243 bands, k·p interpolation between the k-points): 97 s on 16 vCPUs (Intel Xeon).", "r²SCAN+rVV10 single point with independent-particle optics (52 atoms, 36 k-points, 1 k-point for the optics, 70 empty bands): 61 s on 16 vCPUs (Intel Xeon).", "Together these used 67 vCPU-minutes."]}}